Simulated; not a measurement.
{"formula": "ZrIr2", "space_group": "Fd-3m", "property": "surface energy and work function", "of": {"face": "(3 3 1)", "terminations": ["Ir, with Zr at 0.21 Å beneath it as cut", "Zr, with 3 Ir at 0.63 Å beneath it as cut"]}, "method": {"name": "r²SCAN on a slab", "program": "dft", "known_error": "In our r²SCAN tests, work functions were 0.2 eV too low on average and up to 0.7 (37 faces of 16 crystals), and five elements' mean surface energies within 21% of measurement; compounds' are untested."}, "notes": ["The surface stress is rough: in our test on one face of a metal, it went from 0.8 to 1.9 N/m with the mesh and the thickness.", "The cut breaks 35.3 Zr–Ir (3.06 Å), 15.1 Ir–Ir (2.61 Å) and 8.4 Zr–Zr (3.20 Å) bonds per nm², for the two new faces together.", "The slab's two sides differ, so its energy and stress are their means, and any pair of numbers is in the order of the terminations.", "The slab is bare and stoichiometric. A learned potential (PET-OMat) chose its cut and starting positions, from which r²SCAN relaxed it, with its middle held. A reconstruction may have been missed, and no other thickness was tried.", "The values leave out spin–orbit coupling.", "The remaining notes are on the crystal's structure and ground state.", "A real form can lie above another if it is made at high pressure or temperature. DFT can also misrank two forms, as r²SCAN puts rutile above anatase, and hcp Co above bcc."], "caution": "Some of these results are doubtful; see the notes after them.", "values": {"mean_surface_energy_J_per_m2": 2.28, "work_function_eV": [4.2, 3.94], "mean_tensile_surface_stress_averaged_over_directions_N_per_m": 2.3, "outer_atoms_move_out_from_slab_middle_A": [{"Ir": -0.32}, {"Zr": -0.44}]}, "structure": {"origin_choice": 2, "cell": {"a": 7.385}, "sites": [["Zr", "8a", 0.125, 0.125, 0.125], ["Ir", "16d", 0.5, 0.5, 0.5]], "relaxed_in": "r²SCAN", "starting_structure": "a measured one from the Crystallography Open Database", "slab": {"atoms": 42, "thickness_A": 11.9, "surface_cell": {"a": 5.22, "b": 11.68, "gamma": 77.1}}}, "ground_state": {"method": "r²SCAN", "program": "dft", "energy_above_hull_meV_per_atom": 117, "magnetic_order": "none"}, "notes_on_the_results": {"notes": ["Relaxed in a learned potential, the crystal itself gains a little by distorting, which may have lowered this surface energy by up to 0.21 J/m².", "Another cut of this face gives 2.16 J/m².", "The remaining notes are on the crystal's structure and ground state.", "The crystal lies 117 meV per atom above another structure of this formula, one from Alexandria in space group I4_1/amd."]}, "run_times": {"this_property": ["The learned potential PET-OMat, first guess at the structure, which DFT may not use (6 atoms): 13 s on 4 vCPUs (AMD EPYC).", "The learned potential PET-OMat, screening and relaxations of candidate slabs, 3 runs (at most 112 atoms): from 77 s (1 face) to 2.7 min (7 faces) on 16 vCPUs, summing to 6.5 min.", "r²SCAN relaxation in a fixed cell, 6 runs (cell with vacuum): from 55 s (30 atoms, 35 k-points, 6 steps) to 4.5 min (84 atoms, 16 k-points, 7 steps) on 16 vCPUs (AMD EPYC), summing to 14 min.", "r²SCAN single point, 7 runs: from 37 s (6 atoms, 2,145 k-points) to 3.2 min (84 atoms, 30 k-points, cell with vacuum) on 16 vCPUs (AMD EPYC), summing to 11 min.", "r²SCAN single point (6 atoms, 1,980 k-points): 65 s on 4 vCPUs (AMD EPYC).", "r²SCAN single point, 3 runs: from 88 s (6 atoms, 2,200 k-points) to 5.5 min (12 atoms, 1,100 k-points) on 4 vCPUs (Intel Xeon 6975P-C), summing to 9.3 min.", "r²SCAN single point (60 atoms, 44 k-points, cell with vacuum): 6 s on one H100 GPU.", "r²SCAN single point (12 atoms, 1,170 k-points): 2.0 min on 16 vCPUs (Intel Xeon).", "r²SCAN relaxation in a fixed cell (60 atoms, 21 k-points, cell with vacuum, 7 steps): 7 s on one H100 GPU.", "Together these used 9.7 vCPU-hours and 12 s of an H100.", "These runs were for 7 cuts of its faces together."]}}